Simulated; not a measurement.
{"formula": "LiFeSi2O6", "space_group": "C2/c", "property": "magnetic ground state among collinear orders", "method": {"name": "r²SCAN+U (U = 2.5 eV on Fe)", "program": "dft", "known_error": "On oxides and halides with a U in our tests, it told rightly whether a magnet has a net moment or is an antiferromagnet in 158 of 184, missed measured ordered moments by 0.3 μB on average, and gave an order to 10 of 11 that really have none. Its competing phases and elements may have used one too. Put on one zero, their energies agreed within 0.13 meV per atom in nine of ten, but about one magnetic run in fifty ended in another state."}, "notes": ["The moments are spins alone, and a site's is that within a sphere whose radius is about 0.4 of its atom's shortest bond.", "A label such as O1 counts that element's sites, in the structure's order.", "In our tests on oxides, the gap in r²SCAN with a U missed measured ones by 0.5 eV on average, and was about as often too wide as too narrow."], "caution": "Some of these results are doubtful; see the notes after them.", "values": {"magnetic_order": "antiferromagnetic", "kind_of_order_is_decided_in_this_method": true, "net_moment_μB_per_formula_unit": 0.0, "site_moments_μB": {"Fe": [3.99, -3.99], "O1": [0.12, -0.12], "O2": [0.11, -0.11]}, "list_of_orders": [{"order": "the ground state's order (spins opposed in none of the Fe–Fe pairs at 3.20 Å and half at 5.30 Å)", "energy_meV_per_magnetic_atom": -6.9}, {"order": "spins opposed in half of the Fe–Fe pairs at 3.20 Å and 3/4 at 5.30 Å", "energy_meV_per_magnetic_atom": -5.4}, {"order": "spins opposed in half of the Fe–Fe pairs at 3.20 Å and all at 5.30 Å", "energy_meV_per_magnetic_atom": -4.9}, {"order": "spins opposed in none of the Fe–Fe pairs at 3.20 Å and 1/4 at 5.30 Å", "energy_meV_per_magnetic_atom": -3.6}, {"order": "spins opposed in all of the Fe–Fe pairs at 3.20 Å and none at 5.30 Å", "energy_meV_per_magnetic_atom": -3.5}, {"order": "parallel spins", "energy_meV_per_magnetic_atom": 0}]}, "structure": {"cell": {"a": 9.673, "b": 8.712, "c": 5.302, "beta": 110.26}, "sites": [["Li", "4e", 0, 0.2488, 0.25], ["Fe", "4e", 0, 0.6025, 0.25], ["Si", "8f", 0.2025, 0.0894, 0.7336], ["O", "8f", 0.1169, 0.4145, 0.1498], ["O", "8f", 0.1316, 0.2575, 0.666], ["O", "8f", 0.1441, -0.0044, 0.4506]], "relaxed_in": "r²SCAN+U (U = 2.5 eV on Fe)", "starting_structure": "a measured one from the Crystallography Open Database"}, "ground_state": {"method": "r²SCAN+U", "program": "dft", "energy_above_hull_meV_per_atom": 0}, "notes_on_the_results": {"notes": ["By their coarse meshes of k-points, the list's energies can be several meV off.", "Spins are parallel out to 3.20 Å, and opposed in half of the Fe–Fe pairs at 5.30 Å and in all at 6.51 Å. The spins form alternating (100) layers, 4.5 Å apart.", "This is the lowest state found from 11 collinear starts. The list's distances and energies, per Fe, are from rougher runs with fewer k-points, on the structure relaxed from parallel spins. With the full k-points, and relaxed only where that promised a gain, this state lies 6.9 meV per Fe below parallel spins. Relaxing this order promised next to no gain, so its structure is the one to which the parallel start relaxed. The list leaves out further states, from −3.2 up."]}}